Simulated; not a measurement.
{"formula": "C15H17N3", "space_group": "P-1", "property": "effective masses", "method": {"name": "r²SCAN+rVV10 without spin–orbit coupling or phonons, as the bare bands' conductivity masses, averaged over each edge's carriers at 300 K", "program": "The DFT code and BoltzTraP2 26.3.1"}, "notes": ["A carrier's mass is the harmonic mean over directions.", "The distance to the next band is the least at one k-point, among the states within 0.1 eV of the edge.", "Values are capped at 50 mₑ. A heavier mass is only rough, and the interpolation's noise can make it far too light.", "Coordinates of k are in the reciprocal axes of the conventional cell.", "The remaining notes are on the crystal's structure and ground state.", "In a crystal of molecules, the gap in r²SCAN+rVV10 was typically 35 to 45% narrower than by G₀W₀ in our tests."], "structure": {"cell": {"a": 8.848, "b": 8.836, "c": 9.183, "alpha": 81.34, "beta": 74.65, "gamma": 61.95}, "sites": [["C", "2i", 0.0347, 0.2738, 0.4186], ["C", "2i", 0.0412, 0.2617, 0.0413], ["C", "2i", 0.1297, 0.8382, 0.661], ["C", "2i", 0.156, 0.314, 0.7695], ["C", "2i", 0.1761, 0.2075, 0.8993], ["C", "2i", 0.2009, 0.75, 0.135], ["C", "2i", 0.2217, 0.6059, 0.071], ["C", "2i", 0.2917, 0.2731, 0.6415], ["C", "2i", 0.3008, 0.7308, 0.2366], ["C", "2i", 0.334, 0.0579, 0.8978], ["C", "2i", 0.3414, 0.4426, 0.1112], ["C", "2i", 0.4208, 0.5682, 0.2766], ["C", "2i", 0.4396, 0.4247, 0.2137], ["C", "2i", 0.4486, 0.125, 0.6414], ["C", "2i", 0.4697, 0.0175, 0.7697], ["H", "2i", 0.0378, 0.9702, 0.6345], ["H", "2i", 0.0674, 0.6805, 0.4785], ["H", "2i", 0.0364, 0.4322, 0.7706], ["H", "2i", 0.0967, 0.3589, 0.3856], ["H", "2i", 0.1097, 0.8771, 0.1025], ["H", "2i", 0.1356, 0.1451, 0.4423], ["H", "2i", 0.1835, 0.841, 0.7541], ["H", "2i", 0.1974, 0.5604, 0.8646], ["H", "2i", 0.2369, 0.7873, 0.5621], ["H", "2i", 0.2758, 0.3591, 0.5429], ["H", "2i", 0.2862, 0.8446, 0.2817], ["H", "2i", 0.3502, 0.9764, 0.9989], ["H", "2i", 0.3553, 0.3315, 0.0618], ["H", "2i", 0.4058, 0.095, 0.2286], ["H", "2i", 0.445, 0.9064, 0.4583], ["H", "2i", 0.4681, 0.7029, 0.7559], ["H", "2i", 0.5001, 0.5538, 0.3548], ["N", "2i", 0.0438, 0.7264, 0.7018], ["N", "2i", 0.095, 0.2114, 0.1668], ["N", "2i", 0.1284, 0.6229, 0.9629]], "relaxed_in": "r²SCAN+rVV10", "starting_structure": "a measured one from the Crystallography Open Database"}, "values": {"electron_mass_mₑ": 4.3, "electron_masses_by_direction_mₑ": {"at 14° from [1−1−1]": 1.8, "at 16° from b": 10, "at 17° from [1−11]": 19}, "electron_density_of_states_mass_mₑ": 7.0, "effective_density_of_conduction_states_at_300_K_per_cm3": 4.7e+20, "conduction_bottom_at": "near k = (0.3, 0.62, 0.24)", "distance_to_the_next_conduction_band_eV": 0.01, "hole_mass_mₑ": 11, "hole_masses_by_direction_mₑ": {"along [01−1]": 4.3, "at 8° from [1−1−1]": 36, "at 10° from a": "over 50"}, "hole_density_of_states_mass_mₑ": 10, "effective_density_of_valence_states_at_300_K_per_cm3": 8.4e+20, "valence_top_at": "near k = (−0.34, 0.22, 0.26)", "distance_to_the_next_valence_band_eV": 0.02}, "ground_state": {"method": "r²SCAN+rVV10", "program": "dft", "energy_above_hull_meV_per_atom": 191, "magnetic_order": "none"}, "notes_on_the_results": {"notes": ["Holes, whose edge lies at a point near k = (−0.34, 0.22, 0.26): 4.28 mₑ along [01−1], 36.5 at 8° from [1−1−1] and 76 at 10° from a, with a harmonic mean of 10.9. Their density-of-states mass, with all bands and valleys, is 10.4 mₑ. At the edge's own wavevector, the next band lies 0.19 eV lower. Among the states within 0.1 eV of the edge, that vertical distance falls to about 0.02 eV.", "The remaining notes are on the crystal's structure and ground state.", "Its volume ends 6% smaller than in the measured structure from which it began. The calculation leaves out thermal and zero-point expansion."], "on_the_method": {"known_error": "We have no test on crystals of molecules or on bands as narrow as its electrons' and holes', whose masses depend strongly on the functional, and whose real carriers often hop as small polarons."}}, "run_times": {"this_property": ["r²SCAN+rVV10 single point with band energies, 6 runs (70 atoms, 3×3×3 k-mesh): from 13 s (bands at 2 k-points) to 83 s (bands at 320 k-points) on 16 vCPUs, summing to 4.6 min.", "BoltzTraP2, band interpolation and Boltzmann transport (70 atoms, 4 bands, 469 irreducible k-points): 4 s on 4 vCPUs (AMD EPYC).", "Together these used 74 vCPU-minutes."]}}